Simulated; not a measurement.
{"formula": "BiBO3", "space_group": "R-3c", "property": "Bader charges", "method": {"name": "r²SCAN, with Bader's analysis of the density", "program": "our DFT code", "known_error": "In our tests on over 100 crystals, our DFT code's and VASP's mean charges of an element differed by 0.01 e in the median, and by about 0.3 e at most, in perchlorates, where our DFT code's match a calculation with all the electrons."}, "notes": ["A Bader charge is not an oxidation state: in a salt it's usually smaller, and in an alloy it also counts how the atoms share the space.", "Our own script averages the atoms' charges, and gives any maximum of the density on a bond between two like atoms of a non-metal or metalloid to those atoms.", "The values leave out spin–orbit coupling.", "The remaining notes are on the crystal's structure and ground state.", "With spin–orbit coupling a gap in r²SCAN is usually too narrow, so it needn't be nearer the real one than the gap without."], "caution": "The crystal's structure or ground state is in some doubt; see the notes after the results.", "values": {"mean_charges_e": {"Bi": 2.08, "B": 2.4, "O": -1.5}, "mean_basin_volumes_Å3": {"Bi": 17.7, "B": 1.7, "O": 15.3}}, "structure": {"cell": {"a": 5.116, "c": 17.255}, "sites": [["Bi", "6b", 0, 0, 0], ["B", "6a", 0, 0, 0.25], ["O", "18e", 0.2696, 0, 0.25]], "relaxed_in": "r²SCAN", "starting_structure": "a calculated one from the Open Quantum Materials Database"}, "ground_state": {"method": "r²SCAN", "program": "our DFT code", "energy_above_hull_meV_per_atom": 17, "magnetic_order": "none"}, "notes_on_the_results": {"notes": ["The remaining notes are on the crystal's structure and ground state.", "Another structure of this formula, a measured one (COD 7209481) in space group P2_1/c, lies 17 meV per atom below the crystal.", "Without spin–orbit coupling, a wide gap in r²SCAN of an oxide of Bi is typically within about 10% of the measured edge of absorption."]}, "run_times": {"this_property": ["Our DFT code, r²SCAN single point with Bader charges (10 atoms, 320 k-points): 9 s on 4 vCPUs (AMD EPYC)."]}}